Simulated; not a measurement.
{"material": "amorphous Si₀.₇In₀.₃O₁.₈₅ on monolayer MoS₂", "family": "amorphous insulators on monolayer channels", "design": {"channel": "MoS2", "host": "Si", "guest": "In", "share": 0.3, "nitrogen": 0}, "what": "one periodic stack of amorphous Si₀.₇In₀.₃O₁.₈₅ and monolayer MoS₂, with two interfaces", "formula": "In14Mo12H8O89S24Si32", "method": "A stack is periodic, with one perfect trigonal prismatic sheet of 12 formula units between the two faces of a film of the insulator. The film was melted and quenched alone by the learned potential PET-MAD, with every mass set to 25 u, and four hydrogens on each face, which extra anions balance (two H₂O in an oxide). Restraints kept it within 21 Å, the anions apart, and each hydrogen on an anion near its face. That potential, with D3's dispersion, laid the sheet on the film and set the stack's height. Then r²SCAN+rVV10 relaxed its atoms for up to about eight steps at Γ, and r²SCAN at one other k-point lined up the sheet and the film's middle by the potentials at their atoms. The insulator's edges are medians over 6 cells of the glass alone, which PET-MAD quenched and r²SCAN relaxed. They are from PBE0 with 1/ε∞ of exact exchange, in one snapshot of PET-MAD's zero-point and 300 K vibrations. The sheet is cut from the 2H crystal, as r²SCAN+rVV10 relaxes that. Its edges are the free sheet's in HSE06, each moved as spin–orbit coupling moves r²SCAN's. The code is our DFT code, but for the crystal, the spin–orbit shifts and the glass's ε∞, which are VASP's.", "check_against_measurements": {"summary": "This method failed its check, against 20 barriers for holes by photoemission on MoS₂ and WS₂ of one or more layers. A change of insulator was 1.31 eV off (root mean square), where 0.5 was allowed and predicting no change gives 1.28. The values were 1.0 eV off, and the worst, one each of TiO₂ and ZnO, 2.5 eV. Three changes of channel on silica were 0.95 eV off, against 0.57. Six conduction edges by internal photoemission were from 0.4 eV too low to 1.4 eV too high. These figures are from before hydrogen was tethered to the anions in the melt. The channel's gap, which the barrier for electrons subtracts, is unchecked, as are the density, the permittivity and the bonds.", "properties": {}}, "caveats": ["The barriers rest on the dipoles of the film's faces, which the potential and the assumed amount of hydrogen set, and the standard errors leave that out. The potential feels no long-range field, and nothing keeps a film unpolarised. So a stack's barriers are for the film's middle, between faces whose own can differ by 2 eV. An insulator that is grown on a sheet may meet it quite differently, and its screening of the sheet's gap isn't included.", "A stack has a gap if r²SCAN gives it over 0.3 eV at its one k-point. The others are averaged in, and the mean is unsound if they are the majority.", "By our own rule, a cell is partly crystallised if its cations' strongest Bragg peak is over half a perfect crystal's. Glassy ones have 0.15 to 0.4 of it, and some lie between.", "The hybrid's gaps of these glasses can miss those of real films by about 2 eV either way. Silica's is 9.9 eV against a measured 8.9 (Afanas'ev and Stesmans, 2000).", "The quick quench leaves defects in some films, such as molecules of water, or silicon with under four anions."], "against_photoemission": "This very pair wasn't compared. In the check's SiO₂ on monolayer MoS₂, the insulator's conduction edge over the channel's valence edge is 1.41 eV above one group's measured value. In the check's SiO₂ on multilayer MoS₂, the insulator's conduction edge over the channel's valence edge is 0.97 eV above one group's measured value. This design may miss by another amount.", "this_stack": {"electron_barrier_ev": 0.675, "hole_barrier_ev": 3.614, "r2scan_gap_at_one_k_point_ev": 1.807}, "mean_of_all_stacks": {"electron_barrier_ev": 0.932, "hole_barrier_ev": 3.357, "percent_with_a_gap": 100.0}, "partly_crystallised": false, "strongest_bragg_peak_of_the_cations": 0.222, "closest_pair_across_without_hydrogen": {"atoms": "S–O", "angstrom": 2.8}, "hydrogens_on_no_anion": 0, "oxygens_with_two_or_more_hydrogens": 0, "silicons_with_under_four_anions": 0, "quench_ps": 14.4, "structure_from_learned_potential": {"lattice_angstrom": [[11.0, 0.0, 0.0], [-5.5, 9.526, 0.0], [0.0, 0.0, 27.581]], "sites_fractional": [["Mo", 0.1682, 0.6661, 0.0503], ["S", 0.8317, 0.3286, 0.9947], ["S", 0.8347, 0.3319, 0.107], ["Mo", 0.335, 0.9993, 0.0506], ["S", 0.0014, 0.666, 0.9943], ["S", 0.0013, 0.6646, 0.107], ["Mo", 0.1688, 0.1656, 0.0504], ["S", 0.8381, 0.8347, 0.995], ["S", 0.8327, 0.8289, 0.1065], ["Mo", 0.3351, 0.498, 0.0497], ["S", 0.0007, 0.1644, 0.9941], ["S", 0.0025, 0.1672, 0.1067], ["Mo", 0.5014, 0.8329, 0.0504], ["S", 0.167, 0.4987, 0.9939], ["S", 0.1686, 0.4988, 0.1061], ["Mo", 0.5014, 0.3311, 0.05], ["S", 0.1684, 0.9987, 0.9942], ["S", 0.1688, 0.9998, 0.1071], ["Mo", 0.669, 0.6648, 0.0496], ["S", 0.335, 0.3311, 0.9936], ["S", 0.3361, 0.3333, 0.1062], ["Mo", 0.8349, 0.9986, 0.0512], ["S", 0.5027, 0.6673, 0.9939], ["S", 0.5017, 0.665, 0.106], ["Mo", 0.6665, 0.1641, 0.0512], ["S", 0.3349, 0.833, 0.994], ["S", 0.3344, 0.8324, 0.1068], ["Mo", 0.8343, 0.4976, 0.0502], ["S", 0.5015, 0.1644, 0.9941], ["S", 0.5005, 0.166, 0.1071], ["Mo", 0.0022, 0.8324, 0.051], ["S", 0.6686, 0.4977, 0.9934], ["S", 0.6679, 0.4984, 0.1063], ["Mo", 0.0002, 0.331, 0.0502], ["S", 0.6689, 0.9994, 0.9947], ["S", 0.6673, 0.9979, 0.1075], ["O", 0.05, 0.8937, 0.6197], ["O", 0.864, 0.2676, 0.6491], ["In", 0.9695, 0.3547, 0.8559], ["In", 0.2893, 0.406, 0.8255], ["O", 0.5273, 0.3081, 0.8528], ["Si", 0.6442, 0.2934, 0.3117], ["O", 0.272, 0.7393, 0.4698], ["O", 0.8021, 0.2056, 0.82], ["O", 0.0397, 0.909, 0.501], ["O", 0.1881, 0.6855, 0.7567], ["Si", 0.4942, 0.0896, 0.5001], ["In", 0.45, 0.6792, 0.7304], ["Si", 0.0685, 0.6334, 0.7158], ["O", 0.5337, 0.1832, 0.5485], ["In", 0.5441, 0.7058, 0.3689], ["Si", 0.6142, 0.463, 0.8268], ["O", 0.4424, 0.1029, 0.7899], ["O", 0.6459, 0.4422, 0.7692], ["O", 0.7279, 0.737, 0.9042], ["O", 0.7203, 0.406, 0.6764], ["O", 0.0977, 0.6077, 0.367], ["O", 0.9539, 0.747, 0.3107], ["O", 0.8674, 0.6282, 0.3911], ["O", 0.3049, 0.1707, 0.5833], ["O", 0.9158, 0.9719, 0.1968], ["In", 0.2456, 0.0642, 0.6463], ["O", 0.8272, 0.835, 0.5667], ["Si", 0.916, 0.173, 0.5248], ["O", 0.5108, 0.5915, 0.4408], ["O", 0.7712, 0.7213, 0.4808], ["O", 0.974, 0.713, 0.73], ["O", 0.1133, 0.5723, 0.5423], ["Si", 0.7881, 0.8676, 0.765], ["Si", 0.0716, 0.2999, 0.4368], ["Si", 0.8837, 0.8542, 0.6219], ["O", 0.7206, 0.213, 0.7302], ["O", 0.1775, 0.2211, 0.6746], ["Si", 0.0123, 0.4353, 0.5807], ["Si", 0.8051, 0.6285, 0.337], ["O", 0.6368, 0.2025, 0.3603], ["O", 0.3549, 0.5208, 0.894], ["O", 0.5632, 0.905, 0.5971], ["O", 0.3367, 0.4744, 0.5505], ["Si", 0.2864, 0.8798, 0.4431], ["O", 0.5203, 0.9618, 0.5079], ["O", 0.945, 0.4763, 0.9034], ["O", 0.164, 0.4626, 0.4631], ["O", 0.397, 0.176, 0.3876], ["O", 0.7721, 0.5704, 0.8487], ["O", 0.3751, 0.479, 0.6471], ["O", 0.001, 0.8089, 0.8797], ["O", 0.4207, 0.2788, 0.688], ["Si", 0.2986, 0.5099, 0.6013], ["In", 0.1059, 0.7396, 0.5979], ["O", 0.2902, 0.2271, 0.808], ["In", 0.5386, 0.7066, 0.8751], ["O", 0.5801, 0.7691, 0.5161], ["Si", 0.8937, 0.79, 0.5218], ["Si", 0.021, 0.6595, 0.4062], ["O", 0.1094, 0.8998, 0.7978], ["O", 0.1878, 0.2526, 0.4486], ["In", 0.1048, 0.2799, 0.3189], ["Si", 0.5127, 0.1303, 0.4004], ["O", 0.6678, 0.7251, 0.7367], ["In", 0.75, 0.5939, 0.7138], ["O", 0.1482, 0.4993, 0.2911], ["O", 0.9999, 0.1082, 0.278], ["O", 0.8132, 0.8198, 0.8179], ["O", 0.9295, 0.2029, 0.4663], ["Si", 0.8255, 0.3435, 0.6903], ["O", 0.685, 0.6691, 0.3344], ["Si", 0.1533, 0.8766, 0.8507], ["O", 0.9387, 0.9264, 0.7377], ["O", 0.1874, 0.1841, 0.2104], ["Si", 0.4159, 0.8277, 0.6278], ["O", 0.5619, 0.4214, 0.5811], ["O", 0.722, 0.2527, 0.2698], ["O", 0.1372, 0.8255, 0.4156], ["Si", 0.6382, 0.7402, 0.4656], ["O", 0.3441, 0.455, 0.7378], ["O", 0.4523, 0.8218, 0.6843], ["Si", 0.0495, 0.0474, 0.2338], ["O", 0.4783, 0.2312, 0.298], ["O", 0.7706, 0.035, 0.5357], ["O", 0.3966, 0.2807, 0.5033], ["O", 0.0396, 0.314, 0.3819], ["O", 0.0974, 0.2687, 0.8685], ["O", 0.5424, 0.8842, 0.8936], ["O", 0.4188, 0.9558, 0.4051], ["O", 0.5793, 0.1844, 0.4538], ["O", 0.3349, 0.6708, 0.6047], ["Si", 0.0638, 0.8891, 0.7428], ["O", 0.9204, 0.6705, 0.5479], ["Si", 0.805, 0.1501, 0.7671], ["O", 0.0916, 0.9248, 0.243], ["O", 0.1601, 0.5039, 0.822], ["In", 0.7632, 0.5217, 0.5961], ["Si", 0.4553, 0.2746, 0.5573], ["O", 0.2871, 0.2854, 0.3296], ["Si", 0.2419, 0.6711, 0.8099], ["O", 0.8607, 0.9668, 0.6494], ["Si", 0.114, 0.8618, 0.2934], ["O", 0.9081, 0.3068, 0.5475], ["O", 0.2816, 0.0311, 0.8681], ["O", 0.0022, 0.5735, 0.4561], ["In", 0.1769, 0.1141, 0.5096], ["O", 0.3674, 0.6914, 0.3395], ["O", 0.1388, 0.68, 0.6653], ["O", 0.522, 0.5407, 0.8269], ["O", 0.0472, 0.1674, 0.5465], ["O", 0.4062, 0.7137, 0.8023], ["In", 0.5387, 0.2404, 0.7362], ["O", 0.2103, 0.7647, 0.8483], ["Si", 0.1377, 0.5874, 0.4837], ["Si", 0.3821, 0.1648, 0.8307], ["O", 0.3227, 0.0035, 0.4845], ["Si", 0.3378, 0.1734, 0.3329], ["O", 0.1269, 0.4155, 0.6115], ["O", 0.7367, 0.4648, 0.3174], ["O", 0.9385, 0.5078, 0.6101], ["O", 0.2162, 0.0073, 0.3234], ["O", 0.6649, 0.8461, 0.4214], ["O", 0.7954, 0.6892, 0.6449], ["Si", 0.2123, 0.6535, 0.3241], ["O", 0.1994, 0.9711, 0.711], ["In", 0.9724, 0.1693, 0.6698], ["O", 0.1983, 0.771, 0.2912], ["In", 0.3568, 0.4382, 0.4809], ["O", 0.9516, 0.4682, 0.722], ["Si", 0.8333, 0.7376, 0.8646], ["O", 0.7291, 0.9763, 0.7663], ["O", 0.9544, 0.2107, 0.7419], ["Si", 0.6104, 0.9151, 0.5413], ["Si", 0.3268, 0.3582, 0.6894], ["O", 0.3191, 0.9007, 0.6136], ["H", 0.8518, 0.007, 0.1993], ["H", 0.1797, 0.5164, 0.2579], ["H", 0.7698, 0.3235, 0.2455], ["H", 0.2517, 0.1673, 0.192], ["H", 0.2845, 0.5244, 0.9137], ["H", 0.0592, 0.1702, 0.8623], ["H", 0.8761, 0.4987, 0.8913], ["H", 0.5224, 0.9246, 0.8659]]}, "structure_after_r2scan": {"lattice_angstrom": [[11.0, 0.0, 0.0], [-5.5, 9.526, 0.0], [0.0, 0.0, 27.581]], "sites_fractional": [["Mo", 0.1898, 0.6576, 0.05], ["S", 0.8549, 0.3215, 0.9934], ["S", 0.8565, 0.3237, 0.1064], ["Mo", 0.3568, 0.9907, 0.0499], ["S", 0.0238, 0.6587, 0.9935], ["S", 0.0228, 0.6558, 0.1068], ["Mo", 0.1901, 0.1574, 0.0495], ["S", 0.8603, 0.8255, 0.994], ["S", 0.855, 0.821, 0.1063], ["Mo", 0.3564, 0.4903, 0.0492], ["S", 0.0223, 0.1559, 0.9929], ["S", 0.0236, 0.1579, 0.106], ["Mo", 0.5233, 0.8242, 0.0498], ["S", 0.1882, 0.4906, 0.9932], ["S", 0.19, 0.4899, 0.1061], ["Mo", 0.5236, 0.3237, 0.049], ["S", 0.1895, 0.9897, 0.9934], ["S", 0.1908, 0.9919, 0.1068], ["Mo", 0.6908, 0.6571, 0.049], ["S", 0.3562, 0.3233, 0.9925], ["S", 0.3578, 0.3246, 0.1057], ["Mo", 0.8569, 0.9899, 0.0503], ["S", 0.5236, 0.6585, 0.993], ["S", 0.5236, 0.6565, 0.1057], ["Mo", 0.6896, 0.1562, 0.0501], ["S", 0.3563, 0.8241, 0.9932], ["S", 0.3567, 0.824, 0.1065], ["Mo", 0.8568, 0.4902, 0.0494], ["S", 0.5234, 0.156, 0.9928], ["S", 0.5232, 0.158, 0.1063], ["Mo", 0.0239, 0.8238, 0.0507], ["S", 0.6911, 0.4907, 0.9921], ["S", 0.6898, 0.4903, 0.1056], ["Mo", 0.0224, 0.323, 0.0495], ["S", 0.6909, 0.9903, 0.9934], ["S", 0.6898, 0.9898, 0.1069], ["O", 0.0466, 0.8968, 0.62], ["O", 0.8608, 0.2733, 0.6483], ["In", 0.964, 0.3563, 0.8569], ["In", 0.2844, 0.4081, 0.8256], ["O", 0.5243, 0.3134, 0.8522], ["Si", 0.6401, 0.297, 0.3127], ["O", 0.268, 0.7412, 0.4698], ["O", 0.7975, 0.2132, 0.8187], ["O", 0.0369, 0.9125, 0.5014], ["O", 0.1822, 0.6884, 0.7572], ["Si", 0.49, 0.0915, 0.5005], ["In", 0.4482, 0.6833, 0.7321], ["Si", 0.0637, 0.637, 0.7161], ["O", 0.5296, 0.1856, 0.5488], ["In", 0.5375, 0.7087, 0.3694], ["Si", 0.6105, 0.4687, 0.8266], ["O", 0.4393, 0.1052, 0.79], ["O", 0.6414, 0.447, 0.7688], ["O", 0.7264, 0.7431, 0.904], ["O", 0.7166, 0.4113, 0.6754], ["O", 0.0878, 0.6092, 0.3676], ["O", 0.9491, 0.7491, 0.3127], ["O", 0.8612, 0.633, 0.3933], ["O", 0.3006, 0.1728, 0.5828], ["O", 0.9037, 0.9645, 0.199], ["In", 0.2409, 0.0694, 0.6466], ["O", 0.8242, 0.8396, 0.5668], ["Si", 0.9124, 0.1756, 0.5246], ["O", 0.5083, 0.5946, 0.4408], ["O", 0.7683, 0.7272, 0.4808], ["O", 0.9707, 0.7183, 0.7298], ["O", 0.11, 0.574, 0.5422], ["Si", 0.7868, 0.874, 0.765], ["Si", 0.0693, 0.3023, 0.4364], ["Si", 0.8804, 0.8579, 0.6221], ["O", 0.7156, 0.2165, 0.729], ["O", 0.1738, 0.2246, 0.6742], ["Si", 0.0082, 0.4377, 0.5808], ["Si", 0.7999, 0.6316, 0.3389], ["O", 0.6343, 0.2054, 0.361], ["O", 0.3498, 0.5184, 0.8939], ["O", 0.5606, 0.9082, 0.5973], ["O", 0.3308, 0.4728, 0.5504], ["Si", 0.2825, 0.8819, 0.4432], ["O", 0.5149, 0.963, 0.5084], ["O", 0.9451, 0.4873, 0.9012], ["O", 0.1609, 0.4651, 0.463], ["O", 0.3939, 0.1786, 0.3879], ["O", 0.7687, 0.5764, 0.8477], ["O", 0.3708, 0.4817, 0.6469], ["O", 0.9984, 0.8139, 0.8795], ["O", 0.4179, 0.2833, 0.6877], ["Si", 0.2949, 0.5119, 0.6011], ["In", 0.1031, 0.7429, 0.5984], ["O", 0.29, 0.2324, 0.8062], ["In", 0.5337, 0.7066, 0.8781], ["O", 0.5753, 0.7708, 0.5165], ["Si", 0.8902, 0.7938, 0.522], ["Si", 0.0148, 0.6623, 0.4072], ["O", 0.107, 0.9029, 0.7977], ["O", 0.1844, 0.2541, 0.4491], ["In", 0.1016, 0.2819, 0.3173], ["Si", 0.5094, 0.1328, 0.4007], ["O", 0.6664, 0.7313, 0.7366], ["In", 0.7459, 0.5984, 0.714], ["O", 0.1405, 0.4996, 0.2911], ["O", 0.9918, 0.1032, 0.2805], ["O", 0.8132, 0.8265, 0.8174], ["O", 0.9273, 0.2062, 0.4662], ["Si", 0.8205, 0.3477, 0.6897], ["O", 0.6804, 0.6734, 0.336], ["Si", 0.1506, 0.8812, 0.8509], ["O", 0.9377, 0.9334, 0.7374], ["O", 0.1753, 0.1828, 0.2125], ["Si", 0.4126, 0.8289, 0.6278], ["O", 0.558, 0.4245, 0.5813], ["O", 0.7192, 0.2574, 0.2709], ["O", 0.1327, 0.8282, 0.4165], ["Si", 0.6344, 0.744, 0.4658], ["O", 0.3404, 0.4583, 0.7378], ["O", 0.449, 0.8209, 0.684], ["Si", 0.0388, 0.0436, 0.2349], ["O", 0.4746, 0.2335, 0.2983], ["O", 0.7663, 0.0373, 0.5347], ["O", 0.3945, 0.2841, 0.5032], ["O", 0.0411, 0.3181, 0.3813], ["O", 0.0911, 0.2693, 0.867], ["O", 0.5459, 0.8899, 0.8926], ["O", 0.4152, 0.958, 0.4054], ["O", 0.5756, 0.1864, 0.4542], ["O", 0.3322, 0.6733, 0.6035], ["Si", 0.0615, 0.8942, 0.7429], ["O", 0.9162, 0.6739, 0.5482], ["Si", 0.8016, 0.156, 0.7664], ["O", 0.0836, 0.9228, 0.2439], ["O", 0.155, 0.5061, 0.8221], ["In", 0.7596, 0.5251, 0.5966], ["Si", 0.4519, 0.2779, 0.5573], ["O", 0.2823, 0.2864, 0.3303], ["Si", 0.2366, 0.6733, 0.8103], ["O", 0.8577, 0.971, 0.6496], ["Si", 0.1085, 0.8627, 0.2944], ["O", 0.9046, 0.3089, 0.5475], ["O", 0.2785, 0.0366, 0.8678], ["O", 0.9973, 0.5756, 0.457], ["In", 0.1744, 0.1176, 0.51], ["O", 0.3537, 0.682, 0.3424], ["O", 0.1345, 0.6825, 0.6655], ["O", 0.5183, 0.5462, 0.8264], ["O", 0.0426, 0.1687, 0.5469], ["O", 0.4009, 0.7164, 0.8028], ["In", 0.5338, 0.2446, 0.737], ["O", 0.2086, 0.77, 0.8485], ["Si", 0.1337, 0.5893, 0.4836], ["Si", 0.3797, 0.1692, 0.8304], ["O", 0.3187, 0.0057, 0.4848], ["Si", 0.3336, 0.1748, 0.333], ["O", 0.1231, 0.4185, 0.6117], ["O", 0.731, 0.4672, 0.3203], ["O", 0.9356, 0.5121, 0.6097], ["O", 0.2133, 0.0085, 0.3239], ["O", 0.6581, 0.85, 0.4219], ["O", 0.7924, 0.6933, 0.6448], ["Si", 0.2025, 0.6514, 0.3246], ["O", 0.1973, 0.9757, 0.7109], ["In", 0.9689, 0.1744, 0.6692], ["O", 0.191, 0.7702, 0.2919], ["In", 0.3536, 0.4407, 0.4804], ["O", 0.9452, 0.4723, 0.7219], ["Si", 0.8311, 0.7433, 0.8644], ["O", 0.728, 0.9825, 0.7657], ["O", 0.9511, 0.2175, 0.741], ["Si", 0.6064, 0.9174, 0.5415], ["Si", 0.3232, 0.3617, 0.6896], ["O", 0.3165, 0.9028, 0.6138], ["H", 0.8454, 0.0062, 0.1966], ["H", 0.0816, 0.4945, 0.2643], ["H", 0.6958, 0.2659, 0.2379], ["H", 0.2365, 0.1722, 0.1902], ["H", 0.2795, 0.5139, 0.916], ["H", 0.052, 0.1693, 0.8646], ["H", 0.8672, 0.4989, 0.8914], ["H", 0.4936, 0.9109, 0.8693]]}, "definitions": "The barrier for holes is the channel's valence edge less the insulator's, and that for electrons is the insulator's conduction edge less the channel's. By our own rule, the glass's valence edge passes over one filled level for every 20 anions, which in oxides usually puts it 0.2 to 0.7 eV under the highest, and with nitrogen can put it further. Its conduction edge passes over up to as many empty levels that are spread over fewer than ten atoms.", "run_times": ["r²SCAN and HSE06 on the channel in our DFT code, 2 runs (3 to 12 atoms): 8 to 30 s each on 16 vCPUs (AMD EPYC, Intel Xeon).", "melt, quench and vibrations of the glass with PET-MAD, 6 runs (114 atoms): 982 to 2,433 s each on 4 vCPUs (AMD EPYC, Intel Xeon).", "r²SCAN relaxation of the glass in our DFT code, 6 runs (114 atoms): 169 to 871 s each on 16 vCPUs (AMD EPYC).", "levels of the glass in our DFT code, once with HSE06 and twice with dielectric-dependent PBE0, 6 runs (114 atoms): 224 to 429 s each on 16 vCPUs (AMD EPYC, Intel Xeon).", "melt and quench of the film with PET-MAD, 16 runs (143 atoms): 878 to 2,647 s each on 4 vCPUs (AMD EPYC, Intel Xeon).", "relaxation of the sheet on the film with PET-MAD and D3, 16 runs (179 atoms): 324 to 629 s each on 4 vCPUs (AMD EPYC).", "r²SCAN+rVV10 relaxation of the stack in our DFT code, 16 runs (179 atoms): 56 to 141 s each on 16 vCPUs (AMD EPYC, Intel Xeon)."]}